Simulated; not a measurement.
{"title": "Selective deposition: Ru(tmm)(CO)₃ [tricarbonyl(trimethylenemethane)ruthenium] on a layer of the inhibitor BuNH₂ [butylamine] on amorphous Si₃N₄ with 4.3 NH₂ and 4.3 NH per nm²", "layer": {"each_molecule_binds_by": "BuNH₂ → C₄H₁₁N*", "note": "The layer is taken as given here, whether or not it would form and last at a process's temperature."}, "notation": "A star marks what is bound to the surface, and an inhibitor's group is written as its formula in square brackets.", "series": [{"series": "Selective deposition: Ru(tmm)(CO)₃ [tricarbonyl(trimethylenemethane)ruthenium] on a layer of BuNH₂ [butylamine] on each surface", "what_changes": "the surface"}, {"series": "Selective deposition: each precursor on a layer of BuNH₂ [butylamine] on amorphous Si₃N₄ with 4.3 NH₂ and 4.3 NH per nm²", "what_changes": "the precursor"}, {"series": "Selective deposition: Ru(tmm)(CO)₃ [tricarbonyl(trimethylenemethane)ruthenium] on a layer of each inhibitor on amorphous Si₃N₄ with 4.3 NH₂ and 4.3 NH per nm²", "what_changes": "the inhibitor"}], "method": {"slab": "The slab was cut from a glass that learned NEP potentials quenched from the melt, and that r²SCAN+rVV10 relaxed to zero stress. Its lower part is held, and the cut bonds there are capped with H. The learned PET-MAD-S 1.6 annealed both the glass and the slab's top, and r²SCAN+rVV10 then chose among several forms. Learned potentials proposed the layer's packing. For this record DFT relaxed all but the 39 held atoms of the slab's 137 (Si₃₁C₈H₅₀N₄₈), in a periodic cell of 10.73 by 10.87 Å at 87° (1.16 nm²) that is 27.5 Å high. Those atoms and that height are the full layer's.", "dft": "Plane-wave PAW DFT, with a cutoff of 540 eV (around which the plane waves fade out), the Γ point alone, Gaussian smearing of 0.01 eV and a dipole correction. Each gas is one molecule in a box, at the same cutoff. Structures were converged on r²SCAN+rVV10's own forces, to 0.05 eV/Å, or at worst 0.1, unless a doubt says otherwise, by our optimiser, in which a learned potential only chooses the next point. Each energy is then a single point with a search for lower electronic states, magnetic ones included. The values in HSE06-D3(BJ), optB88-vdW, rev-vdW-DF2 and ωB97M-V are such single points on r²SCAN+rVV10's structures, and not those methods' own minima or saddles.", "search": "The structures were proposed by the potential PET-MAD (PET-MAD-S 1.6, learned from r²SCAN without spin), with D3(BJ) added. For binding, the whole precursor was dropped on the layer from up to 32 starts, and the lowest were briefly annealed with the layer. A reaction's own start counts as bound too, unless the potential's way in to it has a hump that would hinder it. A lower start behind such a hump is noted, or listed as a reaction if it binds by over 1.8 eV. Each search's energies count from the lowest, in DFT, of a few forms of the layer alone, among them any lower one that it had itself made. These reactions were searched, unless a note says otherwise: the sort that is fastest on the clean face and up to two others, at the roomiest places that the layer leaves, and the likeliest of a few sorts of attack on the inhibitor. For each, the precursor was lowered into the layer from up to 32 starts, held with its bonds half made, and annealed. The lowest structures were climbed to saddles, or scanned along those bonds. Where the top was low, the precursor was also drawn back out by stages, to look for a higher point on its way in. DFT then converged the best path's top and its products, but didn't follow the path between them. A saddle has a negative curvature in DFT along the reacting bonds, and may have soft unstable motions besides. Where none was reached, the top is a structure that springs held, without the springs' energy, which can lie above or below the true saddle. Where the way in has a top too, the values are for the one whose free energy at 500 K is estimated to be higher, and each rate takes whichever is higher by its own method and temperature. A second learned potential also annealed some of the best structures, and its structure is used where DFT found that clearly lower. A lower pose or path, or another reaction altogether, may exist.", "warnings": "The optimiser's points go through the program's interface for dynamics, which can warn of a trajectory's energy whenever the search jumps to an unrelated structure. A real change of electronic state at a given structure shows against its single point, and is then listed as a doubt.", "states": "All of these are r²SCAN+rVV10's, unless a key names another method. An atom's number is its place in the cell, and a bonded neighbour is any atom within about 1.3 times the sum of the covalent radii, which at a saddle can be a mere contact. Energies count from the surface before the step, with any arriving gas far away. A slab's gap and edges are those of the whole thin slab at its k-points, surface states and underside included, so they aren't the material's own. The dipole is the whole cell's, and is positive where its positive end is on top. The room above a site is the mean distance to the inhibitors' nearest heavy atom from points 1.5, 3 and 4.5 Å above it, each counted up to 6 Å. Positions are those of the precursor and the atoms that hold it, with the vacuum along +z.", "rates": "Rates are by transition-state theory, from each named method's energies on r²SCAN+rVV10's structures, with a value for each temperature. The spread is the range of the methods' logarithms. rev-vdW-DF2 and optB88-vdW are close kin, so their agreement shows little. Gases are ideal, with their translation, rigid rotation, symmetry number and spin. Calculated vibrations are r²SCAN+rVV10's harmonic ones, of the whole molecule and of the surface's light atoms that it engages. A small imaginary one counts as real, and any under 50 cm⁻¹ is raised to that. Estimated vibrations come from a rule of ours, which turns a gas's rigid motions into soft vibrations and is fitted to calculated ones, so their prefactors are only typical ones. On 919 calculated states, most of them outside that fit, it misses the free energy's thermal part by 12% on average (about 13-fold in a rate at 280 °C), and by far more with bulky ligands, so it's shifted to match a like calculated state where there is one. For a bulky precursor that is bonded or reacting on an insulator's layer, that shift instead comes from fits of ours to how tightly its structure is held, made on about 4,000 calculated states. With each face left out in turn, they miss those states' thermal part by 5% on average (about threefold in a rate at 250 °C). They're less sure in the most crowded states, and at a top that is no saddle. Every site is taken to cover 0.2 nm², to match the calculated one, to ignore its neighbours and to trap each molecule that strikes it while it's empty. Desorption follows from that by detailed balance. “At once” marks a constant over kT/h, about 10¹³ s⁻¹, where this theory fails and no spread is given. A reaction's rate is how fast an unreacted site is converted for good, if that were its only reaction. A product can fall back until its by-product leaves, or until a further step uses it up, which is assumed to take a second. Only the time that a site spends unreacted is counted, so a rate can exceed that step's. The rate includes the wait for a molecule, so it can't exceed the collisions, and methods that all reach that limit may still differ on the barrier. Tunnelling, other conformers and a weakly bound molecule's free gliding are left out, so the spread isn't the whole error. These are single steps on an ideal face, and not rates of growth."}, "known_errors": ["This method's transition states missed our check against measurements: r²SCAN+rVV10 put 18 of 19, mostly of small molecules on silicon and metals, lower against the gas than experiments do, and was off by 0.38 eV on average (76% of their mean size, or 3.7 decades in a rate at 250 °C), and rev-vdW-DF2 by 0.30 eV (59%). A second check judged r²SCAN+rVV10's mean errors by pass marks that we fixed beforehand. Its measurements are mostly of small molecules, and its desorptions mostly of weakly bound ones, near 200 K. The 55 free-energy barriers to desorption from metals were 22% off, mostly too high, which passes, but is no better than guessing one value for all (rev-vdW-DF2 was 30% off, mostly too low, and misses). Without Au and Ag r²SCAN+rVV10's error is 32%, which would miss. The 31 on bare oxides and graphite were 18% off, which passes (rev-vdW-DF2 was 29% off, and misses). The 20 prefactors of desorption were 1.5 decades off, mostly too high, which only just passes, but is no better than guessing one value for all. The 16 free-energy barriers to a first reaction on metals were 26% off, mostly too low, which misses (rev-vdW-DF2 was 26% off, mostly too low, and misses). The 14 free-energy barriers to a layer's decomposition on metals were 51% off, mostly too high, which misses, and is no better than guessing one value for all (rev-vdW-DF2 was 50% off, and misses). The worst was four times too high, in a perfect layer that left its fragments no free site, and 3 more layers gave no value. The 10 chances that a precursor reacts at a collision were 4.2 decades off, too high in 8, which misses, and is no better than guessing one value for all (rev-vdW-DF2 was 4.0 decades off, too high in 8, and misses). About half of those references are our estimates from the dose that saturates a face, whereas the calculation is for its best site. The 12 chances that H₂ or CH₄ reacts at a collision with a metal were 1.6 decades off, too high in 12, which passes (rev-vdW-DF2 was 1.0 decades off, too high in 10, and passes). The 43 full layers' densities were 27% off, which misses. On metals the outcome was right for 42 of 43 molecules that react on heating, and 18 of 27 that leave whole, which misses. Another 5 of its slowest cases hadn't ended. No rate was checked for a precursor of Mo, Ru or Hf, on a native oxide, or for any precursor on a layer.", "The layer is one packing in a small periodic cell, on an ideal slab, and a missing molecule repeats in every cell. A real layer has a range of gaps, and boundaries and dirt, and can spread aside to make room. A co-reactant can also change it, as by hydrolysing a silane's remaining ligands. So these numbers don't say whether a real film grows. No barrier in a layer has been checked against a measurement.", "Forty cases on layers were searched again, from another seed and with twice the effort. In r²SCAN+rVV10, 76 bound states moved by 0.06 eV on average (5% of the binding), and three were lower by 0.2 to 0.9 eV. 126 reactions' tops moved by 0.15 eV (13% of their mean distance from the gas's level): 12 were lower by 0.2 to 1.3 eV, and 14 higher by 0.2 to 1.0. So the fastest rate at 250 °C moved over a hundredfold on 17 of 75 faces. Both searches share their potentials and their rules for sites, and can miss the same path.", "Outside the rates, energies are electronic ones, extrapolated to no smearing, with no zero-point, thermal or entropy terms and no spin–orbit coupling. They hold for this slab and coverage, and the slab's size wasn't varied for this case.", "These are calculated steps on ideal slabs, and no forecast of whether or where a film grows, even where the methods agree. A rule that we built on such steps called 22 of 50 published cases of selective deposition rightly (44%), where always saying “no selectivity” gets 25.", "The Si₃N₄ slab isn't in its lowest form. The values here count from the slab as it was prepared, unless they say otherwise."], "doubts": ["This is one patch of 1.2 nm² of one glass, whose sites differ from each other and from other patches'. Its top has tetrahedra that share an edge, which may be unusually reactive."], "on_the_full_layer": {"the_layer_alone": {"room_above_the_roomiest_site_Å": 4.1, "gap_eV": {"r²SCAN+rVV10": 3.39, "HSE06-D3(BJ)": 3.83}, "band_edges_from_the_vacuum_eV": {"r²SCAN+rVV10": {"highest_filled": -3.94, "lowest_empty": -0.55}, "HSE06-D3(BJ)": {"highest_filled": -4.54, "lowest_empty": -0.71}}, "dipole_e_Å": 0.83}, "binding": {"value": {"quantity": "adsorption energy of the whole precursor, which is negative where it binds", "eV": {"r²SCAN+rVV10": -0.78, "HSE06-D3(BJ)": -0.79, "optB88-vdW": -0.98, "rev-vdW-DF2": -0.68, "ωB97M-V": -0.87}, "agreement": "The slab's 5 methods with dispersion agree on the sign, and span 0.30 eV, or 38% of r²SCAN+rVV10's value."}, "held_by": "no bond or hydrogen bond, going by distances", "shortest_distances_Å": {"its H to an inhibitor's H": 2.25}, "height_of_its_Ru_above_the_undisturbed_layer's_highest_heavy_atom_Å": 0.6, "bader_charge_of_the_bound_molecule_e": -0.02, "notes_on_the_results": {"doubts": ["The search met a form of the layer that lies 0.36 eV below the one that it was given, and its energies count from that."]}}, "reactions": [{"sort": "loss of its CO to the gas", "equation": "Ru(tmm)(CO)₃ → Ru(tmm)(CO)₂* + CO", "outcome": "DFT converged a saddle. On the way in between the inhibitors, the potential found no hump that lay above both its own top of the reaction and a level 1.1 eV under the gas.", "doubts": ["Some of these results are doubtful; see the notes after them."], "values": [{"quantity": "energy of the saddle, from the layer and the gas apart", "eV": {"r²SCAN+rVV10": 1.1, "HSE06-D3(BJ)": 1.14, "optB88-vdW": 0.85, "rev-vdW-DF2": 1.19, "ωB97M-V": 0.97}, "agreement": "The slab's 5 methods with dispersion agree on the sign, and span 0.34 eV, or 31% of r²SCAN+rVV10's value."}, {"quantity": "barrier, from the bound precursor to the saddle", "eV": {"r²SCAN+rVV10": 1.88, "HSE06-D3(BJ)": 1.93, "optB88-vdW": 1.82, "rev-vdW-DF2": 1.87, "ωB97M-V": 1.84}, "agreement": "The slab's 5 methods with dispersion span 0.11 eV, or 6% of r²SCAN+rVV10's value."}, {"quantity": "that top less the same reaction's on the clean face, each from its own reactants apart, in its own cell and at its own best site, which needn't be the same one", "eV": {"r²SCAN+rVV10": 0.18, "HSE06-D3(BJ)": 0.3, "optB88-vdW": 0.14, "rev-vdW-DF2": 0.21, "ωB97M-V": 0.12}, "agreement": "The slab's 5 methods with dispersion agree on the sign, and span 0.18 eV, or 100% of r²SCAN+rVV10's value."}, {"quantity": "reaction energy with all the products on the surface, from the layer and the gas apart", "eV": {"r²SCAN+rVV10": 0.31, "HSE06-D3(BJ)": 0.23, "optB88-vdW": 0.11, "rev-vdW-DF2": 0.48, "ωB97M-V": -0.05}, "agreement": "The slab's 5 methods with dispersion disagree on the sign, and span 0.53 eV, or 171% of r²SCAN+rVV10's value."}, {"quantity": "reaction energy with its last product in the gas, from the layer and the gas apart", "eV": {"r²SCAN+rVV10": 0.46, "HSE06-D3(BJ)": 0.33, "optB88-vdW": 0.28, "rev-vdW-DF2": 0.55, "ωB97M-V": 0.1}, "agreement": "The slab's 5 methods with dispersion agree on the sign, and span 0.45 eV, or 98% of r²SCAN+rVV10's value."}], "states": [{"state": "the reaction's top", "energy_eV": 1.1, "lengths_Å": {"Ru138–N103": 2.76, "Ru138–C149": 2.57}, "height_of_its_Ru_above_the_undisturbed_layer's_highest_heavy_atom_Å": -0.1, "bonded_neighbours_Å": {"N103": "H105 1.01, H104 1.02, Si71 1.75", "Ru138": "C151 1.88, C153 1.89, C140 2.07, C141 2.15, C139 2.26, C142 2.28", "C149": "O150 1.14"}, "bader_charges_e": {"N103": -1.52, "Ru138": 0.89, "C149": 1.1}, "gap_eV": {"r²SCAN+rVV10": 1.96, "HSE06-D3(BJ)": 2.94}, "dipole_e_Å": 0.38}, {"state": "the products on the surface", "energy_eV": 0.31, "lengths_Å": {"Ru138–N103": 2.24, "Ru138–C149": 3.64}, "height_of_its_Ru_above_the_undisturbed_layer's_highest_heavy_atom_Å": -0.8, "bonded_neighbours_Å": {"N103": "H104 1.02, H105 1.02, Si71 1.79, Ru138 2.24", "Ru138": "C153 1.87, C151 1.88, C140 2.06, C141 2.19, C142 2.24, C139 2.24, N103 2.24", "C149": "O150 1.13"}, "bader_charges_e": {"N103": -1.48, "Ru138": 0.93, "C149": 1.19}, "gap_eV": {"r²SCAN+rVV10": 2.87, "HSE06-D3(BJ)": 3.97}, "dipole_e_Å": 0.25}, {"state": "the surface without what leaves", "energy_eV": 0.46, "lengths_Å": {"Ru138–N103": 2.23}, "height_of_its_Ru_above_the_undisturbed_layer's_highest_heavy_atom_Å": -0.8, "bonded_neighbours_Å": {"N103": "H104 1.02, H105 1.02, Si71 1.80, Ru138 2.23", "Ru138": "C151 1.88, C153 1.88, C140 2.06, C141 2.20, C139 2.23, C142 2.24, N103 2.23"}, "bader_charges_e": {"N103": -1.46, "Ru138": 0.93}, "gap_eV": {"r²SCAN+rVV10": 3.18, "HSE06-D3(BJ)": 4.18}, "dipole_e_Å": 0.26}], "notes_on_the_results": {"doubts": ["Its saddle wasn't followed down to the reactants and the products.", "The search met a form of the layer that lies 0.19 eV below the one that it was given, and its energies count from that."]}}, {"sort": "addition of the face's N–H to its tmm ligand and its Ru", "equation": "N–H* + Ru(tmm)(CO)₃ → N–Ru(CO)₃(tmm·H)*, where the product has changes beyond this equation (1 C–N bond formed with the face's N)", "outcome": "DFT converged a saddle. On the way in between the inhibitors, the potential found no hump that lay above both its own top of the reaction and a level 1.1 eV under the gas.", "doubts": ["Some of these results are doubtful; see the notes after them."], "values": [{"quantity": "energy of the saddle, from the layer and the gas apart", "eV": {"r²SCAN+rVV10": 0.5, "HSE06-D3(BJ)": 0.62, "optB88-vdW": 0.26, "rev-vdW-DF2": 0.61, "ωB97M-V": 0.69}, "agreement": "The slab's 5 methods with dispersion agree on the sign, and span 0.43 eV, or 86% of r²SCAN+rVV10's value."}, {"quantity": "barrier, from the bound precursor to the saddle", "eV": {"r²SCAN+rVV10": 1.28, "HSE06-D3(BJ)": 1.41, "optB88-vdW": 1.24, "rev-vdW-DF2": 1.29, "ωB97M-V": 1.56}, "agreement": "The slab's 5 methods with dispersion span 0.32 eV, or 25% of r²SCAN+rVV10's value."}, {"quantity": "that top less the same reaction's on the clean face, each from its own reactants apart, in its own cell and at its own best site, which needn't be the same one", "eV": {"r²SCAN+rVV10": 0.12, "HSE06-D3(BJ)": 0.27, "optB88-vdW": 0.13, "rev-vdW-DF2": 0.23, "ωB97M-V": 0.14}, "agreement": "The slab's 5 methods with dispersion agree on the sign, and span 0.15 eV, or 125% of r²SCAN+rVV10's value."}, {"quantity": "reaction energy with all the products on the surface, from the layer and the gas apart", "eV": {"r²SCAN+rVV10": -0.86, "HSE06-D3(BJ)": -0.77, "optB88-vdW": -0.98, "rev-vdW-DF2": -0.67, "ωB97M-V": -0.78}, "agreement": "The slab's 5 methods with dispersion agree on the sign, and span 0.31 eV, or 36% of r²SCAN+rVV10's value."}], "states": [{"state": "the reaction's top", "energy_eV": 0.5, "lengths_Å": {"H102–C139": 2.44, "Ru138–N100": 2.99, "N100–H102": 1.01, "Ru138–C139": 3.07}, "height_of_its_Ru_above_the_undisturbed_layer's_highest_heavy_atom_Å": -0.9, "bonded_neighbours_Å": {"N100": "H101 1.01, H102 1.01, Si64 1.76", "H102": "N100 1.01", "Ru138": "C153 1.82, C149 1.91, C151 1.99, C142 2.18, C141 2.20, C140 2.28", "C139": "H143 1.08, H144 1.08, C140 1.36"}, "bader_charges_e": {"N100": -1.53, "H102": 0.37, "Ru138": 0.93, "C139": -0.1}, "gap_eV": {"r²SCAN+rVV10": 1.83, "HSE06-D3(BJ)": 2.76}, "dipole_e_Å": 0.43}, {"state": "the products on the surface", "energy_eV": -0.86, "lengths_Å": {"H102–C139": 1.08, "Ru138–N100": 2.16, "N100–H102": 2.43, "Ru138–C139": 3.2}, "height_of_its_Ru_above_the_undisturbed_layer's_highest_heavy_atom_Å": -1.7, "bonded_neighbours_Å": {"N100": "H101 1.01, Si64 1.67, Ru138 2.16", "H102": "C139 1.08", "Ru138": "C153 1.86, C149 1.87, C151 2.07, C142 2.23, C140 2.25, C141 2.41, N100 2.16", "C139": "H102 1.08, H143 1.09, H144 1.09, C140 1.49"}, "bader_charges_e": {"N100": -1.71, "H102": 0.02, "Ru138": 0.99, "C139": 0.06}, "gap_eV": {"r²SCAN+rVV10": 3.2, "HSE06-D3(BJ)": 4.13}, "dipole_e_Å": 0.25}], "positions_Å": {"the reaction's top": "Si64 7.90 7.38 12.70; N100 6.84 7.19 14.09; H101 6.02 7.78 14.08; H102 6.55 6.24 14.31; Ru138 7.95 7.86 16.79; C139 7.54 4.90 16.09; C140 8.21 5.62 17.04; C141 7.54 6.21 18.17; C142 9.48 6.30 16.80; H143 8.01 4.65 15.15; H144 6.53 4.57 16.26; H145 8.11 6.31 19.09; H146 6.50 5.94 18.34; H147 10.16 6.37 17.64; H148 9.97 6.12 15.84; C149 6.25 8.68 17.07; O150 5.25 9.13 17.42; C151 8.83 9.25 15.66; O152 9.38 10.24 15.49; C153 8.70 8.70 18.23; O154 9.17 9.20 19.15"}, "notes_on_the_results": {"doubts": ["Its saddle wasn't followed down to the reactants and the products.", "Bonds that the equation doesn't show have changed in the products on the surface (N55–C151 formed), and its energy includes that."]}}], "not_searched": ["No attack on the inhibitor was searched, since none of the usual sorts suits it and this precursor.", "The clean face's reaction Ru(tmm)(CO)₃ → RuC₇H₆O₃(NH₂)*, with what it took from the face in brackets wasn't searched here."], "rates": {"celsius": [150, 250, 350], "gas_pressure_Pa": 10, "log10_collisions_with_a_site_per_second": [4.2, 4.2, 4.1], "the_whole_molecule": {"vibrations": "estimated", "entropy_of_adsorption_J_per_mol_K_at_250_C_and_1_bar": -184, "desorption": {"log10_prefactor_per_second_at_250_C": 17.6, "arrhenius_activation_energy_eV_at_250_C": {"r²SCAN+rVV10": 0.67, "rev-vdW-DF2": 0.56, "optB88-vdW": 0.87, "HSE06-D3(BJ)": 0.67, "ωB97M-V": 0.75}, "log10_rate_constant_per_second": {"r²SCAN+rVV10": [9.6, 11.1, 12.1], "rev-vdW-DF2": [10.8, 12.1, 13.0], "optB88-vdW": [7.2, 9.2, 10.5], "HSE06-D3(BJ)": [9.5, 11.1, 12.1], "ωB97M-V": [8.5, 10.3, 11.4], "spread": [3.6, 2.9, 2.5]}}, "log10_share_of_sites_taken_if_it_did_not_react": {"r²SCAN+rVV10": [-5.4, -7.0, -8.0], "rev-vdW-DF2": [-6.6, -8.0, -8.8], "optB88-vdW": [-3.0, -5.0, -6.4], "HSE06-D3(BJ)": [-5.3, -6.9, -8.0], "ωB97M-V": [-4.3, -6.1, -7.3], "spread": [3.6, 3.0, 2.4]}}, "reactions": [{"equation": "Ru(tmm)(CO)₃ → Ru(tmm)(CO)₂* + CO", "vibrations": "estimated", "over_its_transition_state_from_the_bound_molecule": {"log10_prefactor_per_second_at_250_C": 12.5, "log10_rate_constant_per_second": {"r²SCAN+rVV10": [-9.5, -5.3, -2.4], "rev-vdW-DF2": [-9.4, -5.2, -2.4], "optB88-vdW": [-8.8, -4.8, -2.0], "HSE06-D3(BJ)": [-10.1, -5.8, -2.8], "ωB97M-V": [-9.0, -4.9, -2.1], "spread": [1.3, 1.0, 0.8]}}, "log10_rate_per_site_per_second_if_it_were_the_only_reaction": {"r²SCAN+rVV10": [-14.9, -12.3, -10.4], "rev-vdW-DF2": [-16.0, -13.2, -11.2], "optB88-vdW": [-11.8, -9.8, -8.4], "HSE06-D3(BJ)": [-15.4, -12.7, -10.8], "ωB97M-V": [-13.3, -11.0, -9.4], "spread": [4.2, 3.4, 2.8]}}, {"equation": "N–H* + Ru(tmm)(CO)₃ → N–Ru(CO)₃(tmm·H)*, where the product has changes beyond this equation (1 C–N bond formed with the face's N)", "note": "By r²SCAN+rVV10 at 250 °C its product mostly falls back, so its rate rests on the assumed further step, and would be higher if that is quicker.", "vibrations": "calculated and estimated", "over_its_transition_state_from_the_bound_molecule": {"log10_prefactor_per_second_at_250_C": 12.3, "arrhenius_activation_energy_eV_at_250_C": {"r²SCAN+rVV10": 1.25, "rev-vdW-DF2": 1.26, "optB88-vdW": 1.21, "HSE06-D3(BJ)": 1.38, "ωB97M-V": 1.53}, "log10_rate_constant_per_second": {"r²SCAN+rVV10": [-2.5, 0.3, 2.2], "rev-vdW-DF2": [-2.7, 0.2, 2.1], "optB88-vdW": [-2.1, 0.6, 2.5], "HSE06-D3(BJ)": [-4.1, -1.0, 1.1], "ωB97M-V": [-5.9, -2.4, -0.1], "spread": [3.8, 3.0, 2.6]}}, "log10_reverse_rate_constant_per_second": {"r²SCAN+rVV10": [-2.0, 1.1, 3.1], "rev-vdW-DF2": [-1.1, 1.8, 3.7], "optB88-vdW": [-0.6, 2.2, 4.1], "HSE06-D3(BJ)": [-2.5, 0.7, 2.8], "ωB97M-V": [-3.3, 0.0, 2.3], "spread": [2.7, 2.2, 1.8]}, "log10_rate_of_first_reaching_its_product_per_site_per_second": {"r²SCAN+rVV10": [-7.9, -6.7, -5.8], "rev-vdW-DF2": [-9.3, -7.8, -6.7], "optB88-vdW": [-5.1, -4.4, -3.9], "HSE06-D3(BJ)": [-9.4, -7.9, -6.8], "ωB97M-V": [-10.2, -8.6, -7.4], "spread": [5.1, 4.2, 3.5]}, "log10_rate_per_site_per_second_if_it_were_the_only_reaction": {"r²SCAN+rVV10": [-7.9, -7.8, -8.9], "rev-vdW-DF2": [-9.3, -9.6, -10.5], "optB88-vdW": [-5.2, -6.6, -8.0], "HSE06-D3(BJ)": [-9.4, -8.7, -9.6], "ωB97M-V": [-10.2, -8.9, -9.6], "spread": [5.0, 3.0, 2.5]}}]}}, "on_the_layer_with_one_molecule_missing": {"the_layer_alone": {"room_above_the_roomiest_site_Å": 5.8, "gap_eV": {"r²SCAN+rVV10": 3.78, "HSE06-D3(BJ)": 4.31}, "band_edges_from_the_vacuum_eV": {"r²SCAN+rVV10": {"highest_filled": -4.38, "lowest_empty": -0.6}, "HSE06-D3(BJ)": {"highest_filled": -4.97, "lowest_empty": -0.66}}, "dipole_e_Å": 0.58}, "binding": {"value": {"quantity": "adsorption energy of the whole precursor, which is negative where it binds", "eV": {"r²SCAN+rVV10": -0.73, "HSE06-D3(BJ)": -0.81, "optB88-vdW": -0.9, "rev-vdW-DF2": -0.63, "ωB97M-V": -0.81}, "agreement": "The slab's 5 methods with dispersion agree on the sign, and span 0.27 eV, or 37% of r²SCAN+rVV10's value."}, "held_by": "no bond or hydrogen bond, going by distances", "shortest_distances_Å": {"its C to the face's H": 2.43}, "height_of_its_Ru_above_the_undisturbed_layer's_highest_heavy_atom_Å": -0.2, "bader_charge_of_the_bound_molecule_e": -0.01}, "reactions": [{"sort": "loss of its CO to the gas", "equation": "Ru(tmm)(CO)₃ → Ru(tmm)(CO)₂* + CO", "outcome": "DFT converged a saddle. The top of the way in is no saddle, but a structure with the precursor's bonds to the surface held as at the start of the learned potential's path, which was the highest point on its way in.", "doubts": ["Some of these results are doubtful; see the notes after them."], "values": [{"quantity": "energy of the saddle, from the layer and the gas apart", "eV": {"r²SCAN+rVV10": 0.86, "HSE06-D3(BJ)": 0.83, "optB88-vdW": 0.61, "rev-vdW-DF2": 0.95, "ωB97M-V": 0.76}, "agreement": "The slab's 5 methods with dispersion agree on the sign, and span 0.34 eV, or 40% of r²SCAN+rVV10's value."}, {"quantity": "barrier, from the bound precursor to the saddle", "eV": {"r²SCAN+rVV10": 1.59, "HSE06-D3(BJ)": 1.64, "optB88-vdW": 1.51, "rev-vdW-DF2": 1.58, "ωB97M-V": 1.57}, "agreement": "The slab's 5 methods with dispersion span 0.13 eV, or 8% of r²SCAN+rVV10's value."}, {"quantity": "that top less the same reaction's on the clean face, each from its own reactants apart, in its own cell and at its own best site, which needn't be the same one", "eV": {"r²SCAN+rVV10": -0.06, "HSE06-D3(BJ)": -0.01, "optB88-vdW": -0.1, "rev-vdW-DF2": -0.03, "ωB97M-V": -0.09}, "agreement": "The slab's 5 methods with dispersion agree on the sign, and span 0.09 eV, about a value near zero."}, {"quantity": "reaction energy with all the products on the surface, from the layer and the gas apart", "eV": {"r²SCAN+rVV10": 0.07, "HSE06-D3(BJ)": -0.1, "optB88-vdW": -0.1, "rev-vdW-DF2": 0.26, "ωB97M-V": -0.27}, "agreement": "The slab's 5 methods with dispersion disagree on the sign, and span 0.53 eV, about a value near zero."}, {"quantity": "reaction energy with its last product in the gas, from the layer and the gas apart", "eV": {"r²SCAN+rVV10": 0.34, "HSE06-D3(BJ)": 0.16, "optB88-vdW": 0.22, "rev-vdW-DF2": 0.48, "ωB97M-V": 0.0}, "agreement": "The slab's 5 methods with dispersion span 0.48 eV, or 141% of r²SCAN+rVV10's value."}], "states": [{"state": "the top of the way in", "energy_eV": 0.2, "height_of_its_Ru_above_the_undisturbed_layer's_highest_heavy_atom_Å": -1.3}, {"state": "the reaction's top", "energy_eV": 0.86, "lengths_Å": {"Ru122–N97": 2.79, "Ru122–C133": 2.6}, "height_of_its_Ru_above_the_undisturbed_layer's_highest_heavy_atom_Å": -1.0, "bonded_neighbours_Å": {"N97": "H99 1.01, H98 1.02, Si63 1.76", "Ru122": "C137 1.86, C135 1.88, C124 2.07, C126 2.15, C125 2.25, C123 2.30", "C133": "O134 1.14"}, "bader_charges_e": {"N97": -1.52, "Ru122": 0.89, "C133": 1.09}, "gap_eV": {"r²SCAN+rVV10": 2.21, "HSE06-D3(BJ)": 3.19}, "dipole_e_Å": 0.28}, {"state": "the products on the surface", "energy_eV": 0.07, "lengths_Å": {"Ru122–N97": 2.25, "Ru122–C133": 4.05}, "height_of_its_Ru_above_the_undisturbed_layer's_highest_heavy_atom_Å": -1.6, "bonded_neighbours_Å": {"N97": "H98 1.02, H99 1.02, Si63 1.81, Ru122 2.25", "Ru122": "C137 1.85, C135 1.88, C124 2.07, C126 2.19, C125 2.21, C123 2.29, N97 2.25", "C133": "O134 1.13"}, "bader_charges_e": {"N97": -1.46, "Ru122": 0.93, "C133": 1.2}, "gap_eV": {"r²SCAN+rVV10": 2.87, "HSE06-D3(BJ)": 4.03}, "dipole_e_Å": 0.22}, {"state": "the surface without what leaves", "energy_eV": 0.34, "lengths_Å": {"Ru122–N97": 2.26}, "height_of_its_Ru_above_the_undisturbed_layer's_highest_heavy_atom_Å": -1.6, "bonded_neighbours_Å": {"N97": "H98 1.02, H99 1.02, Si63 1.81, Ru122 2.26", "Ru122": "C137 1.85, C135 1.89, C124 2.07, C126 2.19, C125 2.21, C123 2.29, N97 2.26"}, "bader_charges_e": {"N97": -1.45, "Ru122": 0.93}, "gap_eV": {"r²SCAN+rVV10": 3.43, "HSE06-D3(BJ)": 4.41}, "dipole_e_Å": 0.21}], "positions_Å": {"the reaction's top": "Si63 1.45 4.19 12.38; N97 1.34 4.82 14.02; H98 0.90 4.11 14.61; H99 0.80 5.67 14.11; Ru122 2.80 5.10 16.38; C123 3.32 7.33 16.56; C124 4.34 6.46 16.09; C125 4.19 5.89 14.80; C126 4.79 5.50 17.08; H127 3.35 7.67 17.59; H128 2.82 7.98 15.85; H129 4.91 5.16 14.46; H130 3.66 6.44 14.03; H131 5.52 4.75 16.79; H132 4.84 5.81 18.12; C133 0.46 6.23 16.47; O134 -0.13 6.74 17.30; C135 2.11 4.80 18.11; O136 1.86 4.64 19.22; C137 3.13 3.29 16.08; O138 3.48 2.19 15.99"}, "notes_on_the_results": {"doubts": ["Its saddle wasn't followed down to the reactants and the products.", "The springs bear a force of up to 1.3 eV/Å in the top of the way in, so it may lie some tenths of an eV from a true saddle.", "Bonds that the equation doesn't show have changed in the top of the way in (C123–C133 formed), and its energy includes that."]}}, {"sort": "addition of the face's N–H to its tmm ligand and its Ru", "equation": "N–H* + Ru(tmm)(CO)₃ → N–Ru(CO)₃(tmm·H)*"}, {"sort": "addition of the face's N–H to its tmm ligand and its Ru, at another place", "equation": "N–H* + Ru(tmm)(CO)₃ → N–Ru(CO)₃(tmm·H)*"}], "not_searched": ["No attack on the inhibitor was searched, since none of the usual sorts suits it and this precursor.", "The clean face's reaction Ru(tmm)(CO)₃ → RuC₇H₆O₃(NH₂)*, with what it took from the face in brackets wasn't searched here."], "rates": {"celsius": [150, 250, 350], "gas_pressure_Pa": 10, "log10_collisions_with_a_site_per_second": [4.2, 4.2, 4.1], "the_whole_molecule": {"vibrations": "estimated", "entropy_of_adsorption_J_per_mol_K_at_250_C_and_1_bar": -184, "desorption": {"log10_prefactor_per_second_at_250_C": 17.6, "arrhenius_activation_energy_eV_at_250_C": {"r²SCAN+rVV10": 0.62, "rev-vdW-DF2": 0.52, "optB88-vdW": 0.79, "HSE06-D3(BJ)": 0.7, "ωB97M-V": 0.7}, "log10_rate_constant_per_second": {"r²SCAN+rVV10": [10.1, 11.6, 12.5], "rev-vdW-DF2": [11.4, 12.6, "at once"], "optB88-vdW": [8.1, 10.0, 11.2], "HSE06-D3(BJ)": [9.2, 10.8, 11.9], "ωB97M-V": [9.2, 10.8, 11.9], "spread": [3.3, 2.6, null]}}, "log10_share_of_sites_taken_if_it_did_not_react": {"r²SCAN+rVV10": [-5.9, -7.4, -8.4], "rev-vdW-DF2": [-7.2, -8.4, -9.2], "optB88-vdW": [-3.9, -5.8, -7.0], "HSE06-D3(BJ)": [-5.0, -6.6, -7.7], "ωB97M-V": [-5.0, -6.7, -7.8], "spread": [3.3, 2.6, 2.2]}}, "reactions": [{"equation": "Ru(tmm)(CO)₃ → Ru(tmm)(CO)₂* + CO", "vibrations": "calculated and estimated", "over_its_transition_state_from_the_bound_molecule": {"log10_prefactor_per_second_at_250_C": 13.3, "arrhenius_activation_energy_eV_at_250_C": {"r²SCAN+rVV10": 1.57, "rev-vdW-DF2": 1.56, "optB88-vdW": 1.49, "HSE06-D3(BJ)": 1.62, "ωB97M-V": 1.55}, "log10_rate_constant_per_second": {"r²SCAN+rVV10": [-5.3, -1.8, 0.7], "rev-vdW-DF2": [-5.2, -1.7, 0.7], "optB88-vdW": [-4.4, -1.0, 1.3], "HSE06-D3(BJ)": [-5.9, -2.3, 0.2], "ωB97M-V": [-5.1, -1.6, 0.8], "spread": [1.5, 1.3, 1.1]}}, "log10_reverse_rate_constant_per_second": {"r²SCAN+rVV10": [4.1, 5.8, 7.0], "rev-vdW-DF2": [5.2, 6.7, 7.8], "optB88-vdW": [5.0, 6.6, 7.6], "HSE06-D3(BJ)": [2.4, 4.5, 5.9], "ωB97M-V": [1.1, 3.4, 5.0], "spread": [4.1, 3.3, 2.8]}, "desorption_of_its_by_product": {"log10_rate_constant_per_second": {"r²SCAN+rVV10": ["at once", "at once", "at once"], "rev-vdW-DF2": ["at once", "at once", "at once"], "optB88-vdW": [12.5, "at once", "at once"], "HSE06-D3(BJ)": ["at once", "at once", "at once"], "ωB97M-V": ["at once", "at once", "at once"]}}, "log10_chance_that_a_colliding_molecule_reacts_before_it_leaves": {"r²SCAN+rVV10": [-15.5, -13.3, -11.9], "rev-vdW-DF2": [-16.6, -14.3, -12.6], "optB88-vdW": [-12.5, -11.0, -9.9], "HSE06-D3(BJ)": [-15.1, -13.1, -11.6], "ωB97M-V": [-14.4, -12.4, -11.1], "spread": [4.1, 3.3, 2.7]}, "log10_rate_per_site_per_second_if_it_were_the_only_reaction": {"r²SCAN+rVV10": [-11.3, -9.2, -7.7], "rev-vdW-DF2": [-12.4, -10.1, -8.5], "optB88-vdW": [-8.3, -6.8, -5.7], "HSE06-D3(BJ)": [-10.9, -8.9, -7.5], "ωB97M-V": [-10.1, -8.3, -7.0], "spread": [4.1, 3.3, 2.8]}}, {"equation": "N–H* + Ru(tmm)(CO)₃ → N–Ru(CO)₃(tmm·H)*"}, {"equation": "N–H* + Ru(tmm)(CO)₃ → N–Ru(CO)₃(tmm·H)*, at another place", "note": "A constrained structure stands in for its transition state, so its rate is rough. By r²SCAN+rVV10 at 150 °C its product mostly falls back, so its rate rests on the assumed further step, and would be higher if that is quicker.", "vibrations": "estimated", "over_its_transition_state_from_the_bound_molecule": {"log10_prefactor_per_second_at_250_C": 13.5, "log10_rate_constant_per_second": {"r²SCAN+rVV10": [2.3, 4.4, 5.9], "rev-vdW-DF2": [2.9, 4.9, 6.3], "optB88-vdW": [2.9, 4.9, 6.3], "HSE06-D3(BJ)": [0.7, 3.1, 4.8], "ωB97M-V": [-0.8, 2.0, 3.8], "spread": [3.7, 2.9, 2.5]}}, "log10_rate_per_site_per_second_if_it_were_the_only_reaction": {"r²SCAN+rVV10": [-13.7, -13.7, -13.8], "rev-vdW-DF2": [-15.1, -14.9, -14.7], "optB88-vdW": [-11.3, -11.9, -12.2], "HSE06-D3(BJ)": [-14.2, -14.2, -14.1], "ωB97M-V": [-13.4, -13.5, -13.6], "spread": [3.8, 3.0, 2.5]}}]}}, "run_times": ["annealing of the layer with the learned potential PET-MAD and D3(BJ), 2 runs (121 to 137 atoms): 511 to 518 s each on 16 vCPUs (AMD EPYC).", "search for the precursor's poses on the layer with the learned potential PET-MAD and D3(BJ), 2 runs (138 to 154 atoms): 662 to 746 s each on 16 vCPUs (AMD EPYC).", "search for the precursor's reaction in the layer with the learned potential PET-MAD and D3(BJ), 5 runs (138 to 154 atoms): 1,995 to 3,337 s each on 16 vCPUs (AMD EPYC, Intel Xeon).", "r²SCAN+rVV10 relaxation of a molecule in the DFT code, with the learned potential PET-MAD choosing the steps, 2 runs (2 to 17 atoms): 14 to 42 s each on 8 vCPUs (AMD EPYC).", "r²SCAN+rVV10 single point of a molecule in the DFT code, with a search for lower electronic states, 2 runs (2 to 17 atoms): 18 to 45 s each on 8 vCPUs (AMD EPYC).", "r²SCAN+rVV10 relaxation, with the learned potential PET-MAD choosing the steps, 27 runs (121 to 154 atoms): 18 to 380 s each on 16 vCPUs (AMD EPYC, Intel Xeon).", "anneals by molecular dynamics, and relaxations with a learned potential, and not DFT, 12 runs (138 to 154 atoms): 53 to 194 s each on one shared H100.", "r²SCAN+rVV10 single point, with a search for lower electronic states, 21 runs (121 to 154 atoms): 46 to 407 s each on 16 vCPUs (AMD EPYC, Intel Xeon).", "r²SCAN+rVV10 search for a saddle in the DFT code, with the learned potential PET-MAD choosing the steps, 11 runs (138 to 154 atoms): 100 to 1,074 s each on 16 vCPUs (AMD EPYC, Intel Xeon).", "rev-vdW-DF2 single point, with a search for lower electronic states, 4 runs (121 to 137 atoms): 63 to 119 s each on 16 vCPUs (Intel Xeon).", "optB88-vdW single point, with a search for lower electronic states, 4 runs (121 to 137 atoms): 58 to 369 s each on 16 vCPUs (AMD EPYC, Intel Xeon).", "HSE06-D3(BJ) single point, with a search for lower electronic states, 4 runs (121 to 137 atoms): 147 to 421 s each on 16 vCPUs (AMD EPYC, Intel Xeon).", "ωB97M-V single point, with a search for lower electronic states, 4 runs (121 to 137 atoms): 331 to 563 s each on 16 vCPUs (AMD EPYC, Intel Xeon).", "rev-vdW-DF2 single point of a molecule in the DFT code, with a search for lower electronic states, 2 runs (2 to 17 atoms): 12 to 36 s each on 8 vCPUs (AMD EPYC).", "optB88-vdW single point of a molecule in the DFT code, with a search for lower electronic states, 2 runs (2 to 17 atoms): 10 to 38 s each on 8 vCPUs (AMD EPYC).", "HSE06-D3(BJ) single point of a molecule in the DFT code, with a search for lower electronic states (17 atoms): 16 s on one H200.", "ωB97M-V single point of a molecule in the DFT code, with a search for lower electronic states (17 atoms): 24 s on one H200.", "HSE06-D3(BJ) single point of a molecule in the DFT code, with a search for lower electronic states (2 atoms): 11 s on 8 vCPUs (AMD EPYC).", "ωB97M-V single point of a molecule in the DFT code, with a search for lower electronic states (2 atoms): 28 s on 8 vCPUs (AMD EPYC).", "rev-vdW-DF2 single points on 6 structures in the DFT code, with a search for lower electronic states (154 atoms): 260 s on 16 vCPUs (AMD EPYC).", "optB88-vdW single points on 6 structures in the DFT code, with a search for lower electronic states (154 atoms): 338 s on 16 vCPUs (Intel Xeon).", "HSE06-D3(BJ) single points on 6 structures in the DFT code, with a search for lower electronic states (154 atoms): 774 s on 16 vCPUs (AMD EPYC).", "ωB97M-V single points on 6 structures in the DFT code, with a search for lower electronic states (154 atoms): 3,383 s on 16 vCPUs (AMD EPYC).", "r²SCAN+rVV10 force constants by finite differences in the DFT code, 5 runs (137 to 154 atoms): 67 to 1,397 s each on 16 vCPUs (AMD EPYC, Intel Xeon).", "r²SCAN+rVV10 force constants by finite differences in the DFT code (17 atoms): 810 s on 8 vCPUs (AMD EPYC).", "r²SCAN+rVV10 held relaxation, with the learned potential PET-MAD choosing the steps (138 atoms): 139 s on 16 vCPUs (Intel Xeon).", "rev-vdW-DF2 single points on 7 structures in the DFT code, with a search for lower electronic states (138 atoms): 276 s on 16 vCPUs (AMD EPYC).", "optB88-vdW single points on 7 structures in the DFT code, with a search for lower electronic states (138 atoms): 251 s on 16 vCPUs (AMD EPYC).", "HSE06-D3(BJ) single points on 7 structures in the DFT code, with a search for lower electronic states (138 atoms): 963 s on 16 vCPUs (AMD EPYC).", "ωB97M-V single points on 7 structures in the DFT code, with a search for lower electronic states (138 atoms): 9,837 s on 16 vCPUs (Intel Xeon).", "rev-vdW-DF2 single points on 9 structures in the DFT code, with a search for lower electronic states (138 atoms): 346 s on 16 vCPUs (AMD EPYC).", "optB88-vdW single points on 9 structures in the DFT code, with a search for lower electronic states (138 atoms): 361 s on 16 vCPUs (AMD EPYC).", "HSE06-D3(BJ) single points on 9 structures in the DFT code, with a search for lower electronic states (138 atoms): 1,697 s on 16 vCPUs (AMD EPYC).", "ωB97M-V single points on 9 structures in the DFT code, with a search for lower electronic states (138 atoms): 3,872 s on 16 vCPUs (AMD EPYC)."]}